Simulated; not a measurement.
{"formula": "Sr2Au4Sn3Sb", "space_group": "P-4m2", "property": "Mössbauer parameters", "of": {"nucleus": "119Sn"}, "method": {"name": "r²SCAN", "program": "dft", "known_error": "In our tests its isomer shifts missed 27 measured ones by 0.12 mm/s on average, and its splittings were typically a quarter off, and too large for tin(II)."}, "notes": ["The parameters are for atoms at rest. Velocities are for the γ ray of 23.87 keV. The splitting has the sign of eQVzz, for the excited level's tabulated quadrupole moment Q of −132 mb (Stone, IAEA, INDC(NDS)-0833, 2021). A site's number counts its element's sites in the structure's order.", "The isomer shift is against CaSnO₃ or SnO₂, from the density at the nucleus by a straight line that is fitted to the measured shifts of 27 sites. How well it ranks similar crystals hasn't been tested.", "Spin–orbit coupling is left out, which can move the gradients at and beside Au, Sn and Sb. In our tests it moved some heavy elements' by next to nothing, and Bi's in Bi₂Se₃ by over half."], "values": {"sites": {"Sn1": {"isomer_shift_mm_per_s": 2.44, "quadrupole_splitting_mm_per_s": 1.22, "Vzz_1e21_V_per_m2": -14.8, "asymmetry": 0, "Vzz_axis": "along c"}, "Sn2": {"isomer_shift_mm_per_s": 1.83, "quadrupole_splitting_mm_per_s": 0.08, "Vzz_1e21_V_per_m2": -0.9, "asymmetry": 0.28, "Vzz_axis": "at right angles to c"}}, "mean_isomer_shift_mm_per_s": 2.04}, "structure": {"cell": {"a": 4.763, "c": 11.223}, "sites": [["Sr", "2g", 0, 0.5, 0.2375], ["Au", "1a", 0, 0, 0], ["Au", "1b", 0.5, 0.5, 0], ["Au", "2g", 0, 0.5, 0.6365], ["Sn", "1c", 0.5, 0.5, 0.5], ["Sn", "2g", 0, 0.5, 0.8744], ["Sb", "1d", 0, 0, 0.5]], "relaxed_in": "r²SCAN", "starting_structure": "a calculated one from the Alexandria database"}, "ground_state": {"method": "r²SCAN", "program": "dft", "energy_above_hull_meV_per_atom": 47, "magnetic_order": "none"}, "notes_on_the_results": {"notes": ["At Sn2, a coarser mesh of k-points changes the quadrupole splitting by 0.01 mm/s.", "By Löwdin's projections, Sn1's valence shell holds 1.63 s and 2.75 p electrons, of which the p orbital along the axis of Vzz holds 1.08 electrons, and the two across it 0.83 each on average; Sn2's valence shell holds 1.47 s and 3.08 p electrons, of which the p orbital along the axis of Vzz holds 1.04 electrons, and the two across it 1.02 each on average. These counts move charge from anions to cations, so they compare only between sites with like neighbours, and to about 0.03 electron. In our tests such counts followed large changes of a gradient, but not always those of about 10%. In a few test crystals an s electron was worth about +3.6 mm/s of shift, and a p electron −0.4."]}, "run_times": {"this_property": ["r²SCAN single point with electric field gradients, 2 runs (10 atoms): 18 s (726 k-points) and 29 s (1,440 k-points) on 16 vCPUs (AMD EPYC).", "r²SCAN single point (10 atoms, 384 k-points): 58 s on 4 vCPUs (AMD EPYC).", "Together these used 16 vCPU-minutes."]}}